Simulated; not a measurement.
{"formula": "Rb3Ag3P2", "space_group": "R-3m", "property": "lattice thermal conductivity", "of": {"temperature_K": 600}, "method": {"name": "the phonons' Boltzmann equation with three-phonon, four-phonon and isotope scattering, and wave-like tunnelling between branches, on forces from r²SCAN+rVV10", "program": "The DFT code, phono3py 4.13 and FourPhonon 1.3, with our own scripts for the force constants", "known_error": "In our tests near 300 K, some in PBEsol, crystals that were too anharmonic for this method or had imaginary modes came out at 0.3 to 4 times the measured value."}, "notes": ["The crystal is taken as perfectly ordered, and any mixing of its elements on one kind of site, as in a solid solution, would usually lower the conductivity, and greatly if their masses differ widely.", "An element's sites are numbered in the order in which the structure lists them.", "Wavevectors q are in the reciprocal axes of the conventional cell.", "The remaining notes are on the crystal's structure and ground state.", "The gap in r²SCAN+rVV10 is typically 20 to 30% too narrow, by our tests."], "caution": "Some of these results are doubtful; see the notes after them.", "values": {"conductivity_W_per_m_K": null}, "structure": {"cell": {"a": 6.054, "c": 21.081}, "sites": [["Rb", "3a", 0, 0, 0], ["Rb", "6c", 0, 0, 0.4072], ["Ag", "9d", 0.5, 0, 0.5], ["P", "6c", 0, 0, 0.2481]], "relaxed_in": "r²SCAN+rVV10", "starting_structure": "a calculated one, made by putting other elements into a structure from the Materials Project or the Crystallography Open Database and relaxing it with the learned potential PET-OMat"}, "ground_state": {"method": "r²SCAN+rVV10", "program": "dft", "energy_above_hull_meV_per_atom": 0, "magnetic_order": "none"}, "notes_on_the_results": {"notes": ["The conductivity isn't settled, since in displacements as large as thermal motion's at 600 K the cubic forces are 35.1% of the harmonic ones, and we trust force constants of the lattice at rest only up to 30%. Its phonons' widths are on average 7.6% of their frequencies. The fitted force constants give no imaginary phonon.", "The solution itself came to 0.48 W/(m K), as a mean over directions. That and the figures below may be far off, and count as no values. In our tests, crystals that were too anharmonic mostly came out at 0.4 to 0.9 times their measured conductivities, but CuI at 4 times. The force constants were fitted to the forces in 108 randomly displaced supercells, with Born charges found by perturbation theory with r²SCAN.", "By direction, the solution came to 0.49 W/(m K) in the plane of a and b, and 0.45 along c.", "The heat capacity is 1.47 MJ/(m³ K). In displacements as large as classical thermal motion's, the cubic forces are 35% of the harmonic ones. The strongest bonds set that figure, which says little of a loosely held atom. Over all the modes, most of which carry little heat, the phonons' widths are on average 7.6% of their frequencies, and would be 4.0% without four-phonon scattering. Four-phonon collisions make 30% of the scattering of those that carry the heat.", "Half of the heat is carried by phonons below 30 cm⁻¹, and nine tenths below 83, in a spectrum that reaches 332 and whose widest gap runs from 121 to 221. Half is carried by free paths of over 5.5 nm, in modes that hold 1.1% of the heat capacity. Half is carried by phonons that are faster than 1.8 km/s, and half by those that live longer than 2.8 ps. These medians follow whichever modes still carry the heat, so more scattering can raise them.", "By frequency, in steps of 25 cm⁻¹ from zero, the shares of the heat are 38, 38, 12, 6, 1, 0, 0, 0, 0 and 3%, with 2% above 250. By branch, counted from the lowest at each wavevector, the first 6 carry 23, 26, 25, 5, 4 and 4%, and the other 18 together 14%.", "These are the 8 modes with the largest shares of the heat on this mesh of 1,521 wavevectors, each with its number of equivalent wavevectors, its frequency, speed and lifetime, and their joint share: branch 3 at q = (1/13, 0, 0), ×6, 15 cm⁻¹, 3.3 km/s, 12 ps, 4.7%; branch 2 at q = (1/13, 0, 0), ×6, 9 cm⁻¹, 2.0 km/s, 18 ps, 2.7%; branch 3 at q = (0, 1/13, 1/3), ×6, 24 cm⁻¹, 3.2 km/s, 7.0 ps, 2.3%; branch 3 at q = (1/13, 0, 1/3), ×6, 21 cm⁻¹, 2.9 km/s, 7.9 ps, 2.3%; branch 3 at q = (0, 0, 1/3), ×2, 18 cm⁻¹, 3.2 km/s, 13 ps, 2.1%; branch 3 at q = (1/13, 1/13, 1/3), ×12, 31 cm⁻¹, 3.0 km/s, 4.4 ps, 2.1%; branch 1 at q = (1/13, 0, 0), ×6, 7 cm⁻¹, 1.8 km/s, 17 ps, 2.0%; branch 1 at q = (1/13, 1/13, 1/3), ×12, 15 cm⁻¹, 2.1 km/s, 6.9 ps, 1.7%. The modes nearest Γ also stand for the longer waves that the mesh misses, so their shares, and those of the lowest frequencies, depend on the mesh. The four-phonon rates are sampled at random, so the lifetime and share of a mode that is scattered mostly that way can be far off.", "It would be 40% higher without four-phonon scattering, the same with one isotope of each element, and 1% higher by relaxation times. Tunnelling between modes gives 28% of it, or 0.13 W/(m K), which is left out of the shares of the heat above. Our own correction for the longest sound waves, which phono3py's mesh samples poorly, gives 7% of the conductivity. In grains of 100 nm, whose walls scatter every phonon, it is 0.44 W/(m K), or 92% as much. That includes 0.13 W/(m K) of tunnelling, which was calculated again with the walls' scattering added to the modes' widths. Of the heat in those grains, tunnelling aside, half is carried below 31 cm⁻¹ and nine tenths below 86, and the lowest three branches carry 71%. With tunnelling, the conductivity within such a grain is 0.46 W/(m K) along a, 0.46 along b and 0.41 along c. Tunnelling isn't calculated again for the mean values without four-phonon scattering and with one isotope of each element, but is held at 0.13 W/(m K).", "By the fitted force constants, the lowest optical mode at Γ is 54 cm⁻¹, moving the atoms mostly perpendicular to c, with 81% of its kinetic energy on Rb (81% on Rb1) and 16% on Ag; and the lowest mode of the waves that double the cell, at q = (0, 0, 3/2), is 28 cm⁻¹, moving the atoms mostly perpendicular to c, with 67% of its kinetic energy on Ag, 22% on Rb (22% on Rb2) and 11% on P. Under 40 cm⁻¹ the fit can be off by tens of cm⁻¹, and can hide a weak instability. A mode can be low because its atoms are heavy, so these shares needn't show which atom is held most loosely.", "At 600 K its phonons are strongly damped. Heat then also shifts their frequencies, which is left out, and can change the value by a third or more.", "A separate calculation of its harmonic spectrum, by frozen waves, found no imaginary mode at its own wavevectors."]}, "run_times": {"this_property": ["Drawing of randomly displaced supercells: 1 s on 4 vCPUs (AMD EPYC).", "r²SCAN+rVV10 single point, 106 runs: from 5 s (24 atoms, 12 k-points) to 23 s (40 atoms, 9 k-points) on 16 vCPUs, summing to 18 min.", "r²SCAN+rVV10 single point, 6 runs: from 18 s (24 atoms, 9 k-points) to 39 s (32 atoms, 6 k-points) on 4 vCPUs (Intel Xeon), summing to 2.8 min.", "r²SCAN DFPT permittivity and Born charges with their ground state (8 atoms, 108 k-points, further k-points of its own for the field's response): 32 s on 16 vCPUs (Intel Xeon).", "phono3py and FourPhonon, phonon Boltzmann transport with three-phonon scattering and randomly sampled four-phonon processes, after a fit of force constants to given forces (8 atoms, 1,521 three-phonon q-points): 3.9 min on 16 vCPUs (AMD EPYC).", "Together these used 6.1 vCPU-hours."]}}